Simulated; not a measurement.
{"formula": "C11H10Cl4N2Pd", "space_group": "P-1", "property": "refractive index and optical absorption", "method": {"name": "r²SCAN+rVV10 by independent particles, moved to HSE06's gap, without excitons, local fields, phonons or spin–orbit coupling", "program": "dft", "known_error": "In our tests on three crystals of molecules or rare-gas atoms the refractive index was 6 to 9% too high, partly because their relaxed cells are denser than the measured ones."}, "notes": ["If this gap lies between the filled and the empty d levels of Pd, excitations within that shell can absorb light far below it.", "The onsets rest on HSE06's gap, which is too narrow in such crystals, and leave out excitons, which lower a real edge and so take back much of that error, or reverse it. In our two tests, that gap lay 0.3 and 0.4 eV above the measured edge of absorption.", "Coordinates of k are in the reciprocal axes of the conventional cell.", "The remaining notes are on the crystal's structure and ground state.", "In a crystal of molecules, the gap in r²SCAN+rVV10 was typically 35 to 45% narrower than by G₀W₀ in our tests."], "caution": "Some of these results are doubtful; see the notes after them.", "values": {"refractive_index_at_long_wavelengths": 1.88, "electronic_permittivity": 3.52, "refractive_index_at_589_nm": 1.94, "refractive_index_at_589_nm_by_polarisation": {"at 46° from c": 1.61, "at 24° from b": 2.03, "at 41° from a": 2.15}, "birefringence_at_long_wavelengths": 0.469, "birefringence_at_589_nm": 0.545, "abbe_number": 17, "onset_of_direct_absorption_at_1_per_μm_eV": 3.65, "onset_above_band_gap_eV": 0.07, "onset_of_direct_absorption_at_10_per_μm_eV": 3.95, "direct_absorption_at_589_nm_per_μm": 0, "efficiency_of_an_ideal_solar_cell_0.5_μm_thick_by_direct_absorption_percent": 0.7}, "structure": {"cell": {"a": 8.671, "b": 9.041, "c": 9.848, "alpha": 72.27, "beta": 65.35, "gamma": 81.01}, "sites": [["N", "2i", 0.0188, 0.1419, 0.2176], ["N", "2i", 0.2107, 0.9796, 0.3609], ["H", "2i", 0.0296, 0.6683, 0.3768], ["H", "2i", 0.0528, 0.6422, 0.8903], ["H", "2i", 0.128, 0.2036, 0.7286], ["H", "2i", 0.2282, 0.5325, 0.4992], ["H", "2i", 0.2643, 0.7436, 0.9458], ["H", "2i", 0.3036, 0.032, 0.8619], ["H", "2i", 0.3952, 0.9802, 0.4404], ["H", "2i", 0.3999, 0.43, 0.9759], ["H", "2i", 0.4171, 0.6921, 0.5318], ["H", "2i", 0.4265, 0.5606, 0.2109], ["Pd", "2i", 0.1797, 0.212, 0.2845], ["C", "2i", 0.0008, 0.9856, 0.2626], ["C", "2i", 0.0738, 0.7652, 0.8566], ["C", "2i", 0.1144, 0.0791, 0.7658], ["C", "2i", 0.1089, 0.8953, 0.3409], ["C", "2i", 0.1116, 0.7342, 0.3926], ["C", "2i", 0.1914, 0.8236, 0.8867], ["C", "2i", 0.2124, 0.9827, 0.8402], ["C", "2i", 0.2231, 0.6583, 0.4613], ["C", "2i", 0.3178, 0.9063, 0.428], ["C", "2i", 0.3282, 0.7457, 0.4787], ["C", "2i", 0.4587, 0.3817, 0.8766], ["Cl", "2i", 0.1278, 0.4745, 0.1937], ["Cl", "2i", 0.3072, 0.4039, 0.7933], ["Cl", "2i", 0.3625, 0.2702, 0.3747], ["Cl", "2i", 0.4892, 0.8174, 0.0547]], "relaxed_in": "r²SCAN+rVV10", "starting_structure": "a measured one from the Crystallography Open Database"}, "ground_state": {"method": "r²SCAN+rVV10", "program": "dft", "energy_above_hull_meV_per_atom": 242, "magnetic_order": "none"}, "notes_on_the_results": {"notes": ["Every transition is moved up by 1.04 eV, which makes the least direct gap 3.65 eV, as in HSE06. The band gap in HSE06 is 3.58 eV, and without phonons nothing is absorbed between the two.", "The transition across r²SCAN+rVV10's least direct gap, at a point near k = (−0.12, 0.53, 0.26), is weak: its Kane energy 2|p|²/m is 0.06 eV, as a mean over polarisations. The first transition at that point whose mean Kane energy is 1 eV or more lies 0.85 eV higher.", "Some polarisation reaches 1 per μm at 3.65 eV, and at 3.83 eV all of them do, a spread of 0.18 eV. The first polarisation lies at 44° from a and the last at 32° from c, 87° apart.", "Up to 11 eV, the mean ε₂, smoothed by 0.1 eV, has peaks of 2.0 at 4.0 eV, 4.3 at 4.7 eV, 5.3 at 6.0 eV and 1.7 at 7.5 eV.", "Spin–orbit coupling, which is left out, narrows the band gap by 0.06 eV, and may move the onsets by as much.", "The remaining notes are on the crystal's structure and ground state.", "Its volume ends 7% smaller than in the measured structure from which it began. The calculation leaves out thermal and zero-point expansion."]}, "run_times": {"this_property": ["HSE06 single point with band energies (56 atoms, 18 k-points, bands at 7 k-points): 55 s on 32 vCPUs (Intel Xeon).", "r²SCAN+rVV10 single point with independent-particle optics (56 atoms, 36 k-points, 271 bands, k·p interpolation between the k-points): 1.8 min on 16 vCPUs (Intel Xeon).", "r²SCAN+rVV10 single point with independent-particle optics (56 atoms, 36 k-points, 1 k-point for the optics, 93 empty bands): 56 s on 16 vCPUs (Intel Xeon).", "Together these used 73 vCPU-minutes."]}}